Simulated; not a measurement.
{"formula": "Fe6Pd12Pt", "space_group": "R-3", "property": "magnetocrystalline anisotropy and orbital moments", "method": {"name": "r²SCAN with spin–orbit coupling, in the projected form, by second variation, summed by tetrahedra, without the spins' canting", "program": "dft", "known_error": "On 20 ferromagnetic metals in our tests, given their measured structures and orders, it had the measured easy direction for 16 and the anisotropy constant within a factor of two for 10, but another order can reverse its sign. r²SCAN has no unique form for spins that can tilt. On 60 random magnets with small cells, in the DFT code but with smearing, older PAW data and coarser k-meshes, the spin–orbit part in its multicollinear form, which we trust less, differed from the projected form's by a median of 21%, and had the other sign for 6."}, "notes": ["The anisotropy field is 2K/M, the magnetic hardness is √(K/μ₀M²), and the bound on the energy product is for a coercivity as large as that field.", "With so heavy an element, second variation can be a third off a self-consistent result.", "The anisotropy is for 0 K, and includes the dipolar energy. We haven't tested the orbital moments against measurements.", "An element's sites are numbered as they come in the structure.", "The remaining notes are on the crystal's structure and ground state.", "r²SCAN puts the magnetic metals Cr, Fe and Co too low in energy beside many of their compounds, so one that has been made can seem unstable, most of all where that element is among its competing phases.", "r²SCAN can give a metal moments that are too large, or that the real one lacks, and can choose the wrong order."], "structure": {"cell": {"a": 11.889, "c": 6.647}, "sites": [["Fe", "18f", 0.0286, 0.2772, 0.3389], ["Pd", "18f", 0.0078, 0.1409, 0.662], ["Pd", "18f", 0.066, 0.5585, 0.672], ["Pt", "3a", 0, 0, 0]], "relaxed_in": "r²SCAN", "starting_structure": "a calculated one from the Alexandria database"}, "values": {"anisotropy_constant_MJ_per_m3": 1.55, "anisotropy_energy_meV_per_magnetic_atom": 0.44, "easy_axis": "c", "direction_is_clear_of_the_k_point_error": true, "anisotropy_field_T": 3.8, "magnetic_hardness_parameter": 1.37, "bound_on_the_energy_product_kJ_per_m3": 207, "spin_magnetisation_T": 1.02, "orbital_moments_μB": {"spins along c": {"Fe": 0.051, "Pd1": 0.033, "Pd2": 0.026, "Pt": 0.148}, "spins along a": {"Fe": 0.059, "Pd1": 0.027, "Pd2": 0.031, "Pt": 0.107}}}, "ground_state": {"method": "r²SCAN", "program": "dft", "energy_above_hull_meV_per_atom": 54, "magnetic_order": "ferromagnetic"}, "notes_on_the_results": {"notes": ["Spin–orbit coupling is added to the collinear state by second variation. In r²SCAN the spin moments within atomic spheres are Fe 3.38, Pd1 0.32, Pd2 0.33, Pt 0.26 μB. The magnetic atoms are taken to be those of Fe.", "The easy axis is c. Spins at right angles to it, along a, cost 0.44 meV per magnetic atom more, so K = 1.55 MJ/m³, to within about 0.20 from the k-points and how they are summed.", "In meV per magnetic atom, the energy along a less that along c is made of +0.302 from spin–orbit coupling in second variation with smearing, +0.112 from removing the smearing and +0.022 from the dipolar fields between the atoms (without a sample's shape). Half the change in each element's spin–orbit energy is Fe −0.091, Pd +0.053, Pt +0.252. That splits what two elements cause together equally between them, and would add up to the first part if second order were exact.", "Orbital moments are means over a site's atoms, projected on orthogonalised (Löwdin) atomic orbitals, in second variation, and positive where parallel to the atom's spin.", "The dipolar part is summed over the spin density of the run without spin–orbit coupling. It leaves out each atom's field on itself, taking an atom to be all the points that lie nearest to it.", "In its projected form, r²SCAN sees the spin density only along the direction that is being tested, so a tilt of the spins away from that direction has no exchange field. Symmetry lets the spins cant when they lie along some of these directions. The projected form leaves out the energy of that canting, which can exceed the whole anisotropy, and reverse its sign.", "The finest k-mesh has 4,725 points. The directions' energies are summed on it by tetrahedra, which have no smearing but converge more slowly with the k-mesh. The density, the spin and orbital moments and the elements' shares have a Gaussian smearing of 0.1 eV. The PAW data and the cutoff, of 627 eV, are the defaults of the DFT code."]}, "run_times": {"this_property": ["r²SCAN single point (19 atoms, 175 k-points, spin-polarised): 80 s on 8 vCPUs (Intel Xeon).", "NumPy and SciPy, dipolar sum over the spin density: 15 s on 8 vCPUs (Intel Xeon).", "r²SCAN single point with force-theorem magnetic anisotropy, continued from the converged state, 2 runs (19 atoms, 175 k-points, spin-polarised): 10 min (1,400-point k-mesh for the non-self-consistent bands) and 39 min (4,725-point k-mesh for the non-self-consistent bands) on 8 vCPUs (Intel Xeon).", "Together these used 6.7 vCPU-hours."]}}